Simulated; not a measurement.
{"material": "ScPd₃ on InAlAs₂(001)", "family": "metallic compounds on III–V and II–VI semiconductors", "design": {"semiconductor": "InAlAs2", "face": "(001)", "contact": "ScPd3"}, "name": "ScPd₃ on InAlAs₂(001)", "semiconductor": "InAlAs2", "semiconductor_face": "(001)", "contact": "ScPd3", "contact_structure": "relaxed from COD 1523568", "contact_space_group": "Pm-3m", "spin": "none, so any magnetic order is left out", "terminating_element": null, "segregated_element": null, "method": "Periodic cells of alternating semiconductor and contact, each with two interfaces and its own orientation of the contact, which takes the strain. The learned potential PET-MAD chose each cell's endings and arrangement. Our DFT code then relaxed all but the semiconductor's middle in r²SCAN (PAW, 480 eV). A barrier joins r²SCAN's Fermi level to the bulk's HSE06 band edges through the electrostatic potential in that middle, with spin–orbit coupling in the valence edge. It and the interface energy are means of the cell's two interfaces. The interface energy is against the bulk semiconductor and the strained contact, whose strain energy is the learned potential's, at the chemical potentials given, which are in the middle of any range that is left free, and against the pure element for any added atoms. That with no reservoir has each cell at the potentials that favour it least, of those that the two crystals allow with the difference between the two mixed elements held as given. A relaxation has settled once its forces are under 0.12 eV/Å and the next step promises under 0.03 eV, or once they are under 0.35 eV/Å and two steps have gained under 0.03 eV.", "check_against_measurements": {"summary": "This method failed its comparison with measurements on such contacts. Against 47 published barriers of cleanly laid contacts on III–V crystals, nearly all pure metals and two on an antimony-covered face, it was 0.30 eV off (root mean square), and 0.19 eV too low on average. The difference between two contacts on one crystal was 0.22 eV off, which is worse than the 0.17 eV of predicting none, though the difference between two semiconductors under one metal did beat that. These compounds, the ordered alloys and interface energies are unchecked. So these values are this method's, and aren't known to be a real contact's.", "properties": {}}, "notes": ["arsenic's chemical potential is against its layers as r²SCAN relaxed them, which lie much further apart than in grey arsenic", "every interface is clean and at 0 K; the search lets the outer 3 to 4 Å of each crystal mix, which for a reactive metal can take up most or all of the contact, as that may be only 11 Å thick", "the search is short and can miss the lowest arrangement, and the barriers have no image lowering or band bending", "the k-mesh is shifted to leave out the zone's centre, so states at a band's very edge aren't sampled; a negative barrier means that the Fermi level lies in the band, and its size is rough", "VASP supplied the band edges' small steps from the k-mesh to the true extrema, and the spin–orbit shift", "the two mixed elements' chemical potentials differ as the energies of formation of InAs and AlAs do, or as nearly as the contact allows", "InAlAs₂ is an ordered crystal, which stands for the alloy with equal parts"], "caution": "Some of these results are doubtful; see the notes after them.", "electron_barrier_eV": 0.56, "hole_barrier_eV": 0.8, "hse06_band_gap_eV": 1.36, "interface_energy_J_per_m2": 0.55, "interface_energy_with_no_reservoir_J_per_m2": 0.87, "values_are": "means over the cells", "cells_without_a_result": 0, "barrier_standard_error_eV": 0.08, "barrier_standard_error_is": "from the difference between a cell's two interfaces", "chemical_potentials_against_the_elements_eV": {"In": -0.37, "Al": -0.85, "As": -0.37, "Sc": -1.77, "Pd": -0.59}, "cells": [{"contact_face": "(110)", "contact_strains_percent": [4.6, -1.4], "area_angstrom2": 69.1, "formula": "Al15As31In16Pd40Sc14", "electron_barrier_eV": 0.48, "hole_barrier_eV": 0.88, "interface_energy_J_per_m2": 0.6, "rough_electron_barriers_at_the_semiconductors_upper_and_lower_faces_from_the_field_in_its_middle_eV": [0.43, 0.53], "depth_of_the_deepest_atom_whose_bonding_differs_from_the_bulks_angstrom": 4.1, "k_mesh": [4, 2, 1], "largest_force_eV_per_angstrom": 0.087, "relaxation_settled": true, "thickest_mixed_layer_angstrom": 1.6, "contact_atoms": 54, "contact_atoms_over_3.6_angstrom_from_the_semiconductors": 30, "structure_from_the_learned_potential": {"lattice_angstrom": [[4.156, 4.156, 0.0], [-8.311, 8.311, 0.0], [-2.248, -1.055, 35.286]], "species": ["Sc", "Sc", "Sc", "Pd", "Pd", "Pd", "Pd", "Pd", "Pd", "Pd", "Pd", "Pd", "Sc", "Sc", "Sc", "Pd", "Pd", "Pd", "As", "As", "As", "Pd", "In", "In", "In", "In", "As", "As", "As", "As", "Al", "Al", "Al", "Al", "As", "As", "As", "As", "In", "In", "In", "In", "As", "As", "As", "As", "Al", "Al", "Al", "Al", "As", "As", "As", "As", "In", "In", "In", "In", "As", "As", "As", "As", "Al", "Al", "Al", "Al", "As", "As", "As", "As", "In", "In", "In", "In", "As", "As", "As", "As", "Pd", "Al", "Pd", "Sc", "Al", "Pd", "Sc", "Al", "Pd", "Pd", "Pd", "Pd", "Pd", "Pd", "Pd", "Pd", "Sc", "Sc", "Pd", "Sc", "Pd", "Pd", "Pd", "Pd", "Pd", "Pd", "Sc", "Sc", "Sc", "Pd", "Pd", "Pd", "Pd", "Pd", "Pd", "Pd", "Pd", "Pd"], "cartesian_positions_angstrom": [[-3.19, 6.933, -15.902], [-5.972, 9.686, -15.856], [-0.414, 4.131, -15.878], [1.629, 6.225, -15.887], [-3.888, 11.728, -15.823], [-1.111, 8.996, -15.81], [-0.085, 1.692, -14.494], [-2.828, 4.534, -14.471], [2.0, 3.794, -14.446], [-5.607, 7.243, -14.418], [-0.804, 6.605, -14.437], [-3.526, 9.325, -14.384], [1.608, 6.301, -13.274], [-3.855, 11.715, -13.128], [-1.125, 8.939, -13.07], [-0.394, 4.17, -13.002], [-5.999, 9.746, -12.932], [-3.107, 6.959, -12.913], [-5.287, 7.615, -11.942], [-2.58, 4.614, -11.878], [1.905, 3.941, -11.848], [-0.275, 1.542, -11.745], [-2.158, 6.892, -10.297], [-6.16, 10.061, -10.217], [-1.997, 9.87, -10.133], [-2.193, 2.38, -10.108], [0.019, 2.056, -8.657], [-4.12, 10.354, -8.626], [-0.126, 6.29, -8.63], [-4.104, 6.267, -8.564], [0.042, 8.345, -7.233], [-4.174, 8.308, -7.21], [-0.024, -0.008, -7.275], [0.018, 4.174, -7.3], [-2.062, 8.319, -5.903], [-6.267, 8.316, -5.907], [2.07, 4.155, -5.925], [-2.036, 4.142, -5.912], [-2.078, 6.233, -4.298], [-6.233, 6.233, -4.298], [2.078, 2.078, -4.298], [2.078, 6.233, -4.298], [0.0, 6.233, -2.695], [-4.156, 6.233, -2.695], [-4.156, 10.389, -2.695], [0.0, 2.078, -2.695], [0.0, 8.311, -1.348], [-4.156, 8.311, -1.348], [0.0, 0.0, -1.348], [0.0, 4.156, -1.348], [-2.078, 8.311, 0.0], [-6.233, 8.311, 0.0], [2.078, 4.156, 0.0], [-2.078, 4.156, 0.0], [-2.078, 6.233, 1.603], [-6.233, 6.233, 1.603], [2.078, 2.078, 1.603], [2.078, 6.233, 1.603], [0.0, 6.233, 3.206], [-4.156, 6.233, 3.206], [-4.156, 10.389, 3.206], [0.0, 2.078, 3.206], [0.0, 8.311, 4.554], [-4.156, 8.311, 4.554], [0.0, 0.0, 4.554], [0.0, 4.156, 4.554], [-2.086, 8.324, 5.896], [-6.254, 8.369, 5.869], [2.096, 4.095, 5.965], [-2.064, 4.098, 5.932], [-2.16, 10.443, 7.426], [-1.992, 6.225, 7.447], [-2.047, 2.014, 7.565], [-6.232, 10.347, 7.631], [-4.147, 6.44, 8.938], [-0.001, 6.265, 9.206], [-0.099, 2.225, 9.409], [-3.948, 10.417, 9.498], [-5.882, 8.441, 9.633], [-4.083, 4.372, 10.296], [-2.21, 2.966, 10.894], [2.091, 2.484, 11.023], [0.164, 0.27, 11.069], [-5.721, 6.015, 11.078], [-3.46, 8.028, 11.097], [-0.611, 4.951, 11.283], [-2.966, 5.467, 12.31], [1.982, 4.739, 12.387], [-0.991, 7.539, 12.331], [-5.943, 8.449, 12.471], [-3.867, 10.493, 12.478], [-0.108, 2.649, 12.492], [-3.414, 7.923, 13.751], [-0.53, 5.175, 13.764], [-2.659, 3.101, 13.82], [-5.451, 5.85, 13.834], [2.176, 2.428, 13.972], [0.096, 0.314, 14.08], [-3.012, 5.517, 15.174], [-5.759, 8.263, 15.264], [-0.27, 2.786, 15.279], [-0.952, 7.59, 15.186], [-3.686, 10.312, 15.268], [1.808, 4.871, 15.257], [-3.349, 7.921, 16.646], [2.182, 2.396, 16.671], [-0.609, 5.19, 16.614], [-5.424, 5.845, 16.624], [0.102, 0.311, 16.699], [-2.693, 3.118, 16.626], [-0.941, 7.609, 18.037], [-3.692, 10.353, 18.072], [1.814, 4.819, 18.038], [-3.021, 5.527, 18.025], [-5.773, 8.273, 18.063], [-0.263, 2.74, 18.065]]}, "structure_relaxed_in_r2scan": {"lattice_angstrom": [[4.156, 4.156, 0.0], [-8.311, 8.311, 0.0], [-2.246, -1.039, 35.246]], "species": ["Sc", "Sc", "Sc", "Pd", "Pd", "Pd", "Pd", "Pd", "Pd", "Pd", "Pd", "Pd", "Sc", "Sc", "Sc", "Pd", "Pd", "Pd", "As", "As", "As", "Pd", "In", "In", "In", "In", "As", "As", "As", "As", "Al", "Al", "Al", "Al", "As", "As", "As", "As", "In", "In", "In", "In", "As", "As", "As", "As", "Al", "Al", "Al", "Al", "As", "As", "As", "As", "In", "In", "In", "In", "As", "As", "As", "As", "Al", "Al", "Al", "Al", "As", "As", "As", "As", "In", "In", "In", "In", "As", "As", "As", "As", "Pd", "Al", "Pd", "Sc", "Al", "Pd", "Sc", "Al", "Pd", "Pd", "Pd", "Pd", "Pd", "Pd", "Pd", "Pd", "Sc", "Sc", "Pd", "Sc", "Pd", "Pd", "Pd", "Pd", "Pd", "Pd", "Sc", "Sc", "Sc", "Pd", "Pd", "Pd", "Pd", "Pd", "Pd", "Pd", "Pd", "Pd"], "cartesian_positions_angstrom": [[-3.199, 6.92, -15.92], [-5.972, 9.688, -15.879], [-0.424, 4.136, -15.901], [1.626, 6.231, -15.872], [-3.885, 11.74, -15.826], [-1.109, 8.997, -15.776], [-0.071, 1.711, -14.485], [-2.814, 4.529, -14.449], [1.994, 3.807, -14.444], [-5.596, 7.26, -14.409], [-0.803, 6.579, -14.42], [-3.552, 9.324, -14.384], [1.613, 6.284, -13.299], [-3.856, 11.721, -13.206], [-1.119, 8.949, -13.074], [-0.393, 4.136, -12.988], [-6.013, 9.756, -12.924], [-3.111, 6.957, -12.944], [-5.318, 7.615, -11.916], [-2.623, 4.603, -11.86], [1.904, 3.924, -11.844], [-0.294, 1.507, -11.757], [-2.174, 6.907, -10.339], [-6.171, 10.061, -10.213], [-1.964, 9.87, -10.096], [-2.186, 2.386, -10.11], [0.009, 2.057, -8.629], [-4.118, 10.35, -8.616], [-0.134, 6.286, -8.639], [-4.074, 6.264, -8.532], [0.054, 8.335, -7.229], [-4.177, 8.304, -7.203], [-0.029, -0.016, -7.274], [0.024, 4.18, -7.3], [-2.059, 8.322, -5.892], [-6.272, 8.315, -5.895], [2.072, 4.157, -5.914], [-2.028, 4.142, -5.898], [-2.078, 6.233, -4.298], [-6.233, 6.233, -4.298], [2.078, 2.078, -4.298], [2.078, 6.233, -4.298], [0.0, 6.233, -2.695], [-4.156, 6.233, -2.695], [-4.156, 10.389, -2.695], [0.0, 2.078, -2.695], [0.0, 8.311, -1.348], [-4.156, 8.311, -1.348], [0.0, 0.0, -1.348], [0.0, 4.156, -1.348], [-2.078, 8.311, 0.0], [-6.233, 8.311, 0.0], [2.078, 4.156, 0.0], [-2.078, 4.156, 0.0], [-2.078, 6.233, 1.603], [-6.233, 6.233, 1.603], [2.078, 2.078, 1.603], [2.078, 6.233, 1.603], [0.0, 6.233, 3.206], [-4.156, 6.233, 3.206], [-4.156, 10.389, 3.206], [0.0, 2.078, 3.206], [0.0, 8.311, 4.554], [-4.156, 8.311, 4.554], [0.0, 0.0, 4.554], [0.0, 4.156, 4.554], [-2.084, 8.335, 5.896], [-6.257, 8.369, 5.868], [2.101, 4.081, 5.951], [-2.06, 4.102, 5.927], [-2.155, 10.456, 7.467], [-1.986, 6.234, 7.458], [-2.022, 2.003, 7.56], [-6.233, 10.342, 7.667], [-4.137, 6.415, 8.958], [0.043, 6.211, 9.166], [-0.101, 2.205, 9.441], [-3.98, 10.364, 9.489], [-5.822, 8.464, 9.678], [-4.16, 4.313, 10.269], [-2.199, 3.046, 10.847], [2.089, 2.473, 11.04], [0.194, 0.201, 11.045], [-5.704, 6.006, 11.066], [-3.473, 8.008, 11.119], [-0.625, 5.062, 11.316], [-3.001, 5.457, 12.297], [1.991, 4.792, 12.35], [-1.006, 7.56, 12.338], [-5.92, 8.427, 12.458], [-3.837, 10.469, 12.453], [-0.125, 2.728, 12.441], [-3.419, 7.93, 13.769], [-0.54, 5.203, 13.765], [-2.682, 3.123, 13.841], [-5.451, 5.872, 13.858], [2.167, 2.446, 13.882], [0.089, 0.34, 14.055], [-3.012, 5.53, 15.17], [-5.773, 8.3, 15.244], [-0.26, 2.784, 15.234], [-0.953, 7.599, 15.182], [-3.72, 10.338, 15.235], [1.805, 4.87, 15.219], [-3.358, 7.938, 16.638], [2.168, 2.41, 16.637], [-0.606, 5.197, 16.612], [-5.441, 5.868, 16.591], [0.102, 0.324, 16.67], [-2.684, 3.126, 16.599], [-0.949, 7.627, 18.01], [-3.696, 10.363, 18.04], [1.818, 4.832, 18.003], [-3.026, 5.544, 18.005], [-5.768, 8.291, 18.038], [-0.257, 2.759, 18.029]]}}, {"contact_face": "(111)", "contact_strains_percent": [4.6, 0.6], "area_angstrom2": 86.3, "formula": "Al20As45In20Pd51Sc20", "electron_barrier_eV": 0.64, "hole_barrier_eV": 0.72, "interface_energy_J_per_m2": 0.6, "rough_electron_barriers_at_the_semiconductors_upper_and_lower_faces_from_the_field_in_its_middle_eV": [0.39, 0.88], "k_mesh": [6, 2, 1], "largest_force_eV_per_angstrom": 0.063, "relaxation_settled": true, "thickest_mixed_layer_angstrom": 0.8, "contact_atoms": 71, "contact_atoms_over_3.6_angstrom_from_the_semiconductors": 38, "structure_from_the_learned_potential": {"lattice_angstrom": [[4.156, 4.156, 0.0], [-12.467, 8.311, 0.0], [-2.495, 4.871, 37.994]], "species": ["Sc", "Sc", "Sc", "Pd", "Pd", "Pd", "Pd", "Pd", "Pd", "Pd", "Pd", "Pd", "As", "As", "As", "Sc", "Sc", "Pd", "Pd", "Sc", "Pd", "Pd", "Pd", "Pd", "As", "As", "In", "In", "In", "In", "In", "As", "As", "As", "As", "As", "Al", "Al", "Al", "Al", "Al", "As", "As", "As", "As", "As", "In", "In", "In", "In", "In", "As", "As", "As", "As", "As", "Al", "Al", "Al", "Al", "Al", "As", "As", "As", "As", "As", "In", "In", "In", "In", "In", "As", "As", "As", "As", "As", "Al", "Al", "Al", "Al", "Al", "As", "As", "As", "As", "As", "In", "In", "In", "In", "In", "As", "As", "As", "As", "As", "Al", "Al", "Al", "Sc", "Al", "Al", "Sc", "As", "As", "As", "As", "As", "Pd", "Pd", "Pd", "Pd", "Sc", "Pd", "Pd", "Pd", "Sc", "Pd", "Pd", "Sc", "Pd", "Pd", "Pd", "Pd", "Pd", "Pd", "Pd", "Pd", "Sc", "Pd", "Sc", "Sc", "Pd", "Pd", "Pd", "Sc", "Sc", "Sc", "Pd", "Pd", "Pd", "Pd", "Pd", "Pd", "Pd", "Pd", "Pd", "Sc", "Sc", "Sc", "Pd", "Pd", "Pd", "Pd", "Pd", "Pd"], "cartesian_positions_angstrom": [[-7.132, 8.9, -15.179], [-0.233, 1.873, -15.167], [-1.543, 7.469, -15.068], [-6.569, 6.059, -15.226], [-9.931, 9.512, -15.201], [1.857, 3.992, -15.185], [-9.225, 6.752, -15.184], [-7.815, 11.647, -15.196], [-3.684, 5.401, -15.127], [-0.954, 4.666, -15.108], [-3.012, 2.61, -15.102], [-4.403, 8.16, -15.049], [-5.206, 6.2, -13.26], [0.367, 3.832, -13.092], [-9.045, 8.255, -13.076], [-9.336, 11.095, -13.108], [-2.678, 4.147, -12.92], [-6.613, 10.616, -12.873], [-1.852, 1.481, -12.832], [-8.09, 5.519, -12.867], [-3.024, 7.006, -12.743], [-0.414, 6.181, -12.666], [-11.394, 9.186, -12.634], [-6.568, 7.981, -12.264], [-5.43, 4.205, -11.7], [3.434, 4.418, -11.016], [-6.369, 9.887, -10.296], [-2.03, 5.642, -10.283], [1.96, 2.133, -10.273], [-2.075, 2.598, -10.19], [-6.203, 6.458, -10.091], [-8.412, 6.168, -8.674], [-0.01, 6.246, -8.63], [-8.364, 10.293, -8.625], [-4.068, 6.252, -8.611], [0.004, 2.236, -8.504], [-8.349, 8.249, -7.255], [-4.186, 4.164, -7.276], [-4.131, 8.304, -7.246], [0.008, 0.011, -7.335], [0.055, 4.264, -7.162], [-10.415, 8.298, -5.916], [-6.231, 4.164, -5.891], [-6.242, 8.292, -5.925], [2.142, 4.166, -5.886], [-2.09, 4.165, -5.907], [-6.233, 10.389, -4.298], [-2.078, 6.233, -4.298], [-6.233, 6.233, -4.298], [-10.389, 10.389, -4.298], [-2.078, 2.078, -4.298], [-8.311, 6.233, -2.695], [0.0, 6.233, -2.695], [-4.156, 6.233, -2.695], [-8.311, 10.389, -2.695], [0.0, 2.078, -2.695], [-8.311, 8.311, -1.348], [-4.156, 4.156, -1.348], [-4.156, 8.311, -1.348], [0.0, 0.0, -1.348], [0.0, 4.156, -1.348], [-10.389, 8.311, 0.0], [-6.233, 4.156, 0.0], [-6.233, 8.311, 0.0], [2.078, 4.156, 0.0], [-2.078, 4.156, 0.0], [-6.233, 10.389, 1.603], [-2.078, 6.233, 1.603], [-6.233, 6.233, 1.603], [-10.389, 10.389, 1.603], [-2.078, 2.078, 1.603], [-8.311, 6.233, 3.206], [0.0, 6.233, 3.206], [-4.156, 6.233, 3.206], [-8.311, 10.389, 3.206], [0.0, 2.078, 3.206], [-8.311, 8.311, 4.554], [-4.156, 4.156, 4.554], [-4.156, 8.311, 4.554], [0.0, 0.0, 4.554], [0.0, 4.156, 4.554], [-10.398, 8.333, 5.964], [-6.244, 4.186, 5.847], [-6.258, 8.37, 5.957], [2.098, 4.089, 5.932], [-2.06, 4.042, 5.875], [-2.156, 6.196, 7.292], [-6.256, 6.23, 7.476], [-1.982, 1.987, 7.532], [-10.321, 10.382, 7.625], [-6.274, 10.452, 7.63], [-0.078, 6.09, 8.856], [-4.131, 6.199, 8.954], [-8.275, 6.378, 9.126], [0.058, 2.014, 9.343], [-8.351, 10.775, 9.426], [-4.237, 4.008, 10.048], [-8.046, 8.494, 10.306], [-0.367, 4.22, 10.38], [2.065, 2.23, 11.337], [-0.188, 0.422, 11.467], [-4.184, 9.709, 11.501], [-3.787, 6.556, 11.554], [-6.03, 8.052, 11.665], [-6.062, 4.35, 11.704], [-2.399, 4.163, 11.723], [1.526, 4.939, 11.746], [-9.932, 7.91, 11.855], [0.338, 1.746, 13.614], [-2.58, 2.441, 13.627], [-8.786, 6.59, 13.77], [2.414, 3.745, 13.714], [-0.497, 4.535, 13.799], [-9.451, 9.387, 13.812], [-1.247, 7.29, 13.816], [-4.022, 8.021, 13.866], [-6.085, 6.005, 13.914], [-3.365, 5.176, 13.874], [-6.69, 8.774, 13.916], [-7.407, 11.404, 13.969], [0.684, 3.353, 15.963], [-0.009, 6.12, 15.976], [-2.078, 3.999, 16.024], [-11.104, 8.928, 16.066], [-9.029, 10.976, 16.068], [-7.637, 5.494, 16.111], [-6.236, 10.318, 16.138], [-4.868, 4.755, 16.106], [-1.386, 1.302, 15.996], [-5.549, 7.55, 16.16], [-2.779, 6.831, 16.062], [-8.308, 8.218, 16.128], [-7.153, 7.062, 18.38], [-1.606, 5.649, 18.271], [3.923, 4.279, 18.303], [-5.066, 9.132, 18.403], [-3.687, 3.574, 18.311], [1.846, 2.201, 18.334], [-9.92, 7.752, 18.351], [-4.372, 6.355, 18.355], [1.175, 4.978, 18.244], [-7.864, 9.819, 18.359], [-2.315, 8.426, 18.34], [-0.891, 2.873, 18.283], [-3.902, 7.949, 20.624], [-2.502, 2.407, 20.555], [-9.468, 9.31, 20.61], [-5.983, 5.875, 20.544], [-0.426, 4.484, 20.46], [-7.379, 11.422, 20.51], [-6.682, 8.666, 20.641], [-1.134, 7.233, 20.574], [0.251, 1.7, 20.601], [-8.734, 6.594, 20.647], [-3.205, 5.181, 20.573], [2.318, 3.81, 20.544]]}, "structure_relaxed_in_r2scan": {"lattice_angstrom": [[4.156, 4.156, 0.0], [-12.467, 8.311, 0.0], [-2.372, 4.827, 37.849]], "species": ["Sc", "Sc", "Sc", "Pd", "Pd", "Pd", "Pd", "Pd", "Pd", "Pd", "Pd", "Pd", "As", "As", "As", "Sc", "Sc", "Pd", "Pd", "Sc", "Pd", "Pd", "Pd", "Pd", "As", "As", "In", "In", "In", "In", "In", "As", "As", "As", "As", "As", "Al", "Al", "Al", "Al", "Al", "As", "As", "As", "As", "As", "In", "In", "In", "In", "In", "As", "As", "As", "As", "As", "Al", "Al", "Al", "Al", "Al", "As", "As", "As", "As", "As", "In", "In", "In", "In", "In", "As", "As", "As", "As", "As", "Al", "Al", "Al", "Al", "Al", "As", "As", "As", "As", "As", "In", "In", "In", "In", "In", "As", "As", "As", "As", "As", "Al", "Al", "Al", "Sc", "Al", "Al", "Sc", "As", "As", "As", "As", "As", "Pd", "Pd", "Pd", "Pd", "Sc", "Pd", "Pd", "Pd", "Sc", "Pd", "Pd", "Sc", "Pd", "Pd", "Pd", "Pd", "Pd", "Pd", "Pd", "Pd", "Sc", "Pd", "Sc", "Sc", "Pd", "Pd", "Pd", "Sc", "Sc", "Sc", "Pd", "Pd", "Pd", "Pd", "Pd", "Pd", "Pd", "Pd", "Pd", "Sc", "Sc", "Sc", "Pd", "Pd", "Pd", "Pd", "Pd", "Pd"], "cartesian_positions_angstrom": [[-7.177, 9.026, -15.144], [-0.317, 1.925, -15.199], [-1.625, 7.499, -15.041], [-6.576, 6.187, -15.098], [-9.988, 9.553, -15.169], [1.786, 4.021, -15.109], [-9.243, 6.868, -15.09], [-7.847, 11.723, -15.139], [-3.698, 5.483, -15.082], [-0.999, 4.688, -15.044], [-3.066, 2.653, -15.043], [-4.46, 8.271, -14.929], [-5.162, 6.022, -13.174], [0.321, 3.769, -13.026], [-8.957, 8.323, -12.958], [-9.334, 11.028, -13.088], [-2.654, 4.147, -12.875], [-6.615, 10.744, -12.818], [-1.886, 1.427, -12.812], [-8.076, 5.638, -12.799], [-3.092, 7.018, -12.611], [-0.457, 6.175, -12.699], [-11.49, 9.255, -12.715], [-6.226, 8.069, -12.365], [-5.472, 4.161, -11.621], [3.416, 4.364, -11.017], [-6.365, 9.925, -10.309], [-2.057, 5.625, -10.251], [1.941, 2.077, -10.267], [-2.109, 2.541, -10.2], [-6.165, 6.473, -10.119], [-8.395, 6.192, -8.685], [-0.027, 6.223, -8.605], [-8.375, 10.28, -8.614], [-4.076, 6.251, -8.571], [-0.021, 2.207, -8.508], [-8.333, 8.248, -7.246], [-4.2, 4.152, -7.258], [-4.128, 8.316, -7.251], [0.009, -0.004, -7.323], [0.049, 4.236, -7.161], [-10.408, 8.296, -5.91], [-6.241, 4.164, -5.878], [-6.233, 8.298, -5.915], [2.141, 4.162, -5.88], [-2.095, 4.16, -5.897], [-6.233, 10.389, -4.298], [-2.078, 6.233, -4.298], [-6.233, 6.233, -4.298], [-10.389, 10.389, -4.298], [-2.078, 2.078, -4.298], [-8.311, 6.233, -2.695], [0.0, 6.233, -2.695], [-4.156, 6.233, -2.695], [-8.311, 10.389, -2.695], [0.0, 2.078, -2.695], [-8.311, 8.311, -1.348], [-4.156, 4.156, -1.348], [-4.156, 8.311, -1.348], [0.0, 0.0, -1.348], [0.0, 4.156, -1.348], [-10.389, 8.311, 0.0], [-6.233, 4.156, 0.0], [-6.233, 8.311, 0.0], [2.078, 4.156, 0.0], [-2.078, 4.156, 0.0], [-6.233, 10.389, 1.603], [-2.078, 6.233, 1.603], [-6.233, 6.233, 1.603], [-10.389, 10.389, 1.603], [-2.078, 2.078, 1.603], [-8.311, 6.233, 3.206], [0.0, 6.233, 3.206], [-4.156, 6.233, 3.206], [-8.311, 10.389, 3.206], [0.0, 2.078, 3.206], [-8.311, 8.311, 4.554], [-4.156, 4.156, 4.554], [-4.156, 8.311, 4.554], [0.0, 0.0, 4.554], [0.0, 4.156, 4.554], [-10.401, 8.341, 5.951], [-6.246, 4.185, 5.838], [-6.253, 8.361, 5.938], [2.09, 4.08, 5.934], [-2.065, 4.044, 5.866], [-2.166, 6.198, 7.292], [-6.265, 6.228, 7.47], [-2.009, 1.988, 7.526], [-10.317, 10.368, 7.655], [-6.283, 10.449, 7.596], [-0.102, 6.116, 8.858], [-4.147, 6.196, 8.942], [-8.296, 6.382, 9.086], [0.021, 2.004, 9.35], [-8.323, 10.77, 9.387], [-4.269, 4.028, 10.068], [-8.037, 8.497, 10.264], [-0.392, 4.205, 10.342], [2.136, 2.233, 11.347], [-0.302, 0.637, 11.594], [-4.24, 9.726, 11.472], [-3.749, 6.612, 11.555], [-6.022, 8.017, 11.598], [-6.108, 4.437, 11.698], [-2.404, 4.172, 11.699], [1.428, 4.991, 11.721], [-9.874, 7.913, 11.82], [0.417, 1.849, 13.623], [-2.531, 2.473, 13.628], [-8.718, 6.684, 13.745], [2.473, 3.814, 13.652], [-0.478, 4.597, 13.8], [-9.367, 9.464, 13.77], [-1.183, 7.354, 13.755], [-3.926, 8.082, 13.822], [-6.027, 6.081, 13.919], [-3.326, 5.237, 13.826], [-6.592, 8.853, 13.847], [-7.325, 11.503, 13.95], [0.764, 3.417, 15.936], [0.05, 6.162, 15.938], [-2.029, 4.03, 15.957], [-11.011, 8.996, 16.026], [-8.958, 11.033, 16.013], [-7.583, 5.539, 16.048], [-6.175, 10.373, 16.09], [-4.819, 4.797, 16.039], [-1.31, 1.341, 15.978], [-5.479, 7.604, 16.084], [-2.709, 6.87, 16.028], [-8.223, 8.279, 16.088], [-7.084, 7.1, 18.31], [-1.55, 5.671, 18.217], [4.01, 4.327, 18.258], [-5.006, 9.176, 18.332], [-3.63, 3.615, 18.244], [1.928, 2.255, 18.298], [-9.844, 7.806, 18.314], [-4.324, 6.379, 18.277], [1.25, 5.012, 18.206], [-7.798, 9.865, 18.316], [-2.258, 8.452, 18.264], [-0.827, 2.915, 18.217], [-3.851, 7.969, 20.525], [-2.424, 2.453, 20.479], [-9.381, 9.355, 20.604], [-5.921, 5.877, 20.454], [-0.346, 4.508, 20.372], [-7.282, 11.462, 20.455], [-6.608, 8.683, 20.578], [-1.064, 7.261, 20.489], [0.351, 1.758, 20.555], [-8.652, 6.619, 20.58], [-3.152, 5.194, 20.5], [2.438, 3.866, 20.513]]}}, {"contact_face": "(100)", "contact_strains_percent": [4.6, 4.6], "area_angstrom2": 86.3, "formula": "Al20As41In20Pd49Sc16", "electron_barrier_eV": 0.6, "hole_barrier_eV": 0.76, "interface_energy_J_per_m2": 0.57, "rough_electron_barriers_at_the_semiconductors_upper_and_lower_faces_from_the_field_in_its_middle_eV": [0.74, 0.46], "k_mesh": [4, 4, 1], "largest_force_eV_per_angstrom": 0.058, "relaxation_settled": true, "thickest_mixed_layer_angstrom": 1.9, "contact_atoms": 65, "contact_atoms_over_3.6_angstrom_from_the_semiconductors": 30, "structure_from_the_learned_potential": {"lattice_angstrom": [[4.156, 8.311, 0.0], [-8.311, 4.156, 0.0], [-1.579, -3.499, 35.545]], "species": ["Pd", "Pd", "Sc", "Sc", "Sc", "Pd", "Sc", "Pd", "Sc", "Pd", "As", "Pd", "As", "As", "As", "Pd", "Pd", "As", "Pd", "Pd", "Sc", "In", "In", "In", "In", "In", "As", "As", "As", "As", "As", "Al", "Al", "Al", "Al", "Al", "As", "As", "As", "As", "As", "In", "In", "In", "In", "In", "As", "As", "As", "As", "As", "Al", "Al", "Al", "Al", "Al", "As", "As", "As", "As", "As", "In", "In", "In", "In", "In", "As", "As", "As", "As", "As", "Al", "Al", "Al", "Al", "Al", "As", "As", "As", "As", "As", "In", "In", "In", "In", "In", "As", "As", "As", "As", "As", "Al", "Pd", "Al", "Al", "Al", "Al", "Pd", "Pd", "Pd", "Pd", "Pd", "As", "Pd", "Pd", "Pd", "Sc", "Pd", "Sc", "Sc", "Sc", "Pd", "Pd", "Pd", "Pd", "Sc", "Pd", "Pd", "Pd", "Pd", "Pd", "Pd", "Pd", "Pd", "Pd", "Pd", "Sc", "Sc", "Sc", "Sc", "Sc", "Pd", "Pd", "Pd", "Pd", "Pd", "Pd", "Pd", "Pd", "Pd", "Pd", "Pd", "Pd", "Pd", "Pd", "Pd"], "cartesian_positions_angstrom": [[-2.277, 4.418, -14.428], [0.453, 1.193, -14.37], [1.459, 9.916, -14.42], [-5.082, 4.709, -14.44], [-4.18, 10.6, -14.311], [-1.417, 10.246, -14.34], [0.675, 4.218, -14.268], [-4.751, 7.77, -14.236], [-1.856, 7.262, -14.227], [1.346, 7.148, -13.986], [-6.367, 6.492, -12.55], [-1.082, 2.653, -12.462], [3.24, 8.472, -12.549], [-0.478, 8.988, -12.399], [2.557, 5.233, -12.298], [-6.737, 3.669, -12.345], [-3.743, 5.926, -12.389], [-1.356, 5.125, -12.251], [-3.905, 3.061, -12.323], [-3.013, 8.924, -12.212], [0.58, 4.126, -10.672], [-2.271, 7.034, -10.315], [-2.115, 10.476, -10.164], [-6.041, 5.208, -10.146], [2.183, 7.037, -10.163], [-2.193, 1.692, -10.236], [-0.063, 6.24, -8.817], [0.072, 2.117, -8.74], [-4.138, 6.203, -8.589], [-4.191, 10.416, -8.529], [-0.024, 10.356, -8.559], [-4.09, 4.144, -7.229], [-4.233, 8.301, -7.241], [0.042, 0.04, -7.239], [-0.012, 4.175, -7.302], [-0.004, 8.257, -7.261], [-6.193, 4.171, -5.905], [-6.285, 8.322, -5.901], [2.088, 8.316, -5.924], [-2.035, 4.15, -5.902], [-2.104, 8.286, -5.932], [-2.078, 10.389, -4.298], [-6.233, 6.233, -4.298], [2.078, 6.233, -4.298], [-2.078, 2.078, -4.298], [-2.078, 6.233, -4.298], [-4.156, 2.078, -2.695], [-4.156, 6.233, -2.695], [-4.156, 10.389, -2.695], [0.0, 2.078, -2.695], [0.0, 6.233, -2.695], [-4.156, 4.156, -1.348], [-4.156, 8.311, -1.348], [0.0, 0.0, -1.348], [0.0, 4.156, -1.348], [0.0, 8.311, -1.348], [-6.233, 4.156, 0.0], [-6.233, 8.311, 0.0], [2.078, 8.311, 0.0], [-2.078, 4.156, 0.0], [-2.078, 8.311, 0.0], [-2.078, 10.389, 1.603], [-6.233, 6.233, 1.603], [2.078, 6.233, 1.603], [-2.078, 2.078, 1.603], [-2.078, 6.233, 1.603], [-4.156, 2.078, 3.206], [-4.156, 6.233, 3.206], [-4.156, 10.389, 3.206], [0.0, 2.078, 3.206], [0.0, 6.233, 3.206], [-4.156, 4.156, 4.554], [-4.156, 8.311, 4.554], [0.0, 0.0, 4.554], [0.0, 4.156, 4.554], [0.0, 8.311, 4.554], [-6.244, 4.101, 5.867], [-6.224, 8.348, 5.91], [2.064, 8.239, 5.907], [-2.067, 4.231, 5.896], [-2.074, 8.28, 5.953], [-6.16, 6.203, 7.387], [-2.139, 2.088, 7.368], [-2.149, 10.382, 7.533], [2.013, 6.204, 7.627], [-1.949, 6.231, 7.658], [0.027, 2.208, 8.924], [-4.171, 6.02, 9.07], [-0.006, 10.425, 9.072], [-4.18, 10.537, 9.243], [0.079, 6.131, 9.481], [3.446, 8.612, 10.231], [-3.447, 4.055, 10.365], [0.085, 8.426, 10.505], [-0.84, 3.621, 10.751], [-4.702, 9.181, 11.329], [-5.646, 4.582, 11.3], [-4.235, 6.728, 11.372], [-2.322, 1.794, 11.584], [-1.546, 5.731, 11.637], [1.89, 7.33, 11.707], [0.752, 1.858, 11.65], [-2.177, 8.207, 11.725], [-3.551, 11.368, 11.743], [-0.93, 10.502, 11.775], [1.212, 4.695, 11.778], [-3.281, 4.011, 13.405], [-0.602, 3.489, 13.502], [-0.876, 0.524, 13.611], [-5.816, 7.185, 13.655], [0.0, 6.436, 13.735], [-5.33, 10.025, 13.733], [-6.209, 4.291, 13.685], [0.39, 9.13, 13.731], [-2.886, 6.905, 13.797], [-2.567, 9.748, 13.925], [-1.684, 5.088, 15.528], [-4.2, 8.412, 15.688], [1.658, 7.608, 15.618], [-4.936, 2.655, 15.523], [0.771, 1.836, 15.456], [1.192, 4.673, 15.491], [-1.238, 8.028, 15.731], [-3.807, 11.42, 15.607], [-2.106, 2.235, 15.488], [-4.56, 5.525, 15.495], [0.011, 6.25, 17.465], [-2.507, 9.795, 17.455], [-0.858, 0.622, 17.452], [-3.328, 3.868, 17.435], [-5.903, 7.16, 17.446], [-0.437, 3.446, 17.455], [-2.953, 6.665, 17.476], [2.858, 5.948, 17.476], [0.459, 9.351, 17.496], [-6.25, 4.361, 17.411], [-1.676, 5.043, 19.43], [-4.181, 8.403, 19.287], [1.67, 7.628, 19.351], [-5.036, 2.676, 19.342], [0.788, 1.84, 19.419], [1.253, 4.692, 19.397], [-1.287, 7.996, 19.224], [-3.749, 11.433, 19.299], [-2.051, 2.282, 19.454], [-4.624, 5.479, 19.386]]}, "structure_relaxed_in_r2scan": {"lattice_angstrom": [[4.156, 8.311, 0.0], [-8.311, 4.156, 0.0], [-1.561, -3.498, 35.5]], "species": ["Pd", "Pd", "Sc", "Sc", "Sc", "Pd", "Sc", "Pd", "Sc", "Pd", "As", "Pd", "As", "As", "As", "Pd", "Pd", "As", "Pd", "Pd", "Sc", "In", "In", "In", "In", "In", "As", "As", "As", "As", "As", "Al", "Al", "Al", "Al", "Al", "As", "As", "As", "As", "As", "In", "In", "In", "In", "In", "As", "As", "As", "As", "As", "Al", "Al", "Al", "Al", "Al", "As", "As", "As", "As", "As", "In", "In", "In", "In", "In", "As", "As", "As", "As", "As", "Al", "Al", "Al", "Al", "Al", "As", "As", "As", "As", "As", "In", "In", "In", "In", "In", "As", "As", "As", "As", "As", "Al", "Pd", "Al", "Al", "Al", "Al", "Pd", "Pd", "Pd", "Pd", "Pd", "As", "Pd", "Pd", "Pd", "Sc", "Pd", "Sc", "Sc", "Sc", "Pd", "Pd", "Pd", "Pd", "Sc", "Pd", "Pd", "Pd", "Pd", "Pd", "Pd", "Pd", "Pd", "Pd", "Pd", "Sc", "Sc", "Sc", "Sc", "Sc", "Pd", "Pd", "Pd", "Pd", "Pd", "Pd", "Pd", "Pd", "Pd", "Pd", "Pd", "Pd", "Pd", "Pd", "Pd"], "cartesian_positions_angstrom": [[-2.278, 4.404, -14.394], [0.466, 1.208, -14.351], [1.493, 9.909, -14.39], [-5.072, 4.712, -14.445], [-4.189, 10.636, -14.308], [-1.419, 10.243, -14.318], [0.663, 4.194, -14.298], [-4.756, 7.771, -14.22], [-1.861, 7.276, -14.24], [1.352, 7.117, -13.98], [-6.331, 6.471, -12.554], [-1.051, 2.676, -12.416], [3.268, 8.477, -12.551], [-0.479, 9.006, -12.383], [2.53, 5.257, -12.314], [-6.713, 3.683, -12.329], [-3.725, 5.93, -12.386], [-1.334, 5.149, -12.262], [-3.884, 3.075, -12.366], [-3.005, 8.955, -12.212], [0.603, 4.138, -10.69], [-2.26, 7.034, -10.31], [-2.111, 10.494, -10.145], [-6.084, 5.225, -10.133], [2.169, 7.063, -10.147], [-2.242, 1.674, -10.255], [-0.079, 6.215, -8.78], [0.035, 2.107, -8.746], [-4.159, 6.212, -8.601], [-4.202, 10.396, -8.518], [-0.028, 10.364, -8.527], [-4.088, 4.161, -7.227], [-4.234, 8.293, -7.239], [0.037, 0.027, -7.24], [-0.018, 4.165, -7.301], [-0.0, 8.254, -7.252], [-6.194, 4.171, -5.9], [-6.289, 8.317, -5.899], [2.09, 8.315, -5.912], [-2.036, 4.149, -5.892], [-2.106, 8.288, -5.923], [-2.078, 10.389, -4.298], [-6.233, 6.233, -4.298], [2.078, 6.233, -4.298], [-2.078, 2.078, -4.298], [-2.078, 6.233, -4.298], [-4.156, 2.078, -2.695], [-4.156, 6.233, -2.695], [-4.156, 10.389, -2.695], [0.0, 2.078, -2.695], [0.0, 6.233, -2.695], [-4.156, 4.156, -1.348], [-4.156, 8.311, -1.348], [0.0, 0.0, -1.348], [0.0, 4.156, -1.348], [0.0, 8.311, -1.348], [-6.233, 4.156, 0.0], [-6.233, 8.311, 0.0], [2.078, 8.311, 0.0], [-2.078, 4.156, 0.0], [-2.078, 8.311, 0.0], [-2.078, 10.389, 1.603], [-6.233, 6.233, 1.603], [2.078, 6.233, 1.603], [-2.078, 2.078, 1.603], [-2.078, 6.233, 1.603], [-4.156, 2.078, 3.206], [-4.156, 6.233, 3.206], [-4.156, 10.389, 3.206], [0.0, 2.078, 3.206], [0.0, 6.233, 3.206], [-4.156, 4.156, 4.554], [-4.156, 8.311, 4.554], [0.0, 0.0, 4.554], [0.0, 4.156, 4.554], [0.0, 8.311, 4.554], [-6.245, 4.107, 5.867], [-6.225, 8.343, 5.91], [2.063, 8.234, 5.898], [-2.076, 4.248, 5.89], [-2.077, 8.308, 5.947], [-6.171, 6.198, 7.412], [-2.166, 2.092, 7.347], [-2.162, 10.409, 7.566], [1.985, 6.201, 7.631], [-1.982, 6.264, 7.648], [-0.024, 2.223, 8.883], [-4.181, 6.064, 9.077], [-0.002, 10.361, 9.069], [-4.231, 10.526, 9.234], [0.012, 6.124, 9.434], [3.485, 8.635, 10.236], [-3.487, 4.039, 10.36], [0.077, 8.391, 10.566], [-0.775, 3.658, 10.734], [-4.662, 9.13, 11.315], [-5.661, 4.53, 11.327], [-4.309, 6.622, 11.435], [-2.26, 1.852, 11.602], [-1.56, 5.7, 11.695], [1.937, 7.398, 11.763], [0.797, 1.887, 11.664], [-2.224, 8.219, 11.694], [-3.551, 11.348, 11.749], [-0.9, 10.501, 11.807], [1.23, 4.74, 11.767], [-3.298, 3.988, 13.455], [-0.564, 3.493, 13.506], [-0.838, 0.545, 13.637], [-5.876, 7.225, 13.687], [0.033, 6.395, 13.738], [-5.32, 10.015, 13.717], [-6.223, 4.291, 13.699], [0.432, 9.106, 13.688], [-2.9, 6.918, 13.77], [-2.521, 9.753, 13.936], [-1.676, 5.098, 15.51], [-4.189, 8.405, 15.667], [1.672, 7.594, 15.611], [-4.905, 2.657, 15.518], [0.788, 1.831, 15.49], [1.195, 4.684, 15.52], [-1.219, 8.021, 15.677], [-3.78, 11.401, 15.616], [-2.093, 2.233, 15.485], [-4.556, 5.534, 15.476], [0.002, 6.289, 17.449], [-2.487, 9.737, 17.433], [-0.863, 0.617, 17.432], [-3.312, 3.89, 17.418], [-5.868, 7.155, 17.44], [-0.43, 3.452, 17.446], [-2.933, 6.67, 17.464], [2.878, 5.941, 17.459], [0.453, 9.34, 17.481], [-6.231, 4.353, 17.408], [-1.652, 5.042, 19.41], [-4.174, 8.4, 19.266], [1.68, 7.625, 19.322], [-5.021, 2.678, 19.315], [0.79, 1.842, 19.39], [1.264, 4.708, 19.369], [-1.267, 7.975, 19.231], [-3.736, 11.428, 19.272], [-2.052, 2.27, 19.402], [-4.616, 5.478, 19.37]]}}, {"contact_face": "(210)", "contact_strains_percent": [4.6, -6.5], "area_angstrom2": 69.1, "formula": "Al16As36In16Pd45Sc16", "electron_barrier_eV": 0.53, "hole_barrier_eV": 0.83, "interface_energy_J_per_m2": 0.43, "rough_electron_barriers_at_the_semiconductors_upper_and_lower_faces_from_the_field_in_its_middle_eV": [0.66, 0.41], "k_mesh": [4, 4, 1], "largest_force_eV_per_angstrom": 0.046, "relaxation_settled": true, "thickest_mixed_layer_angstrom": 0.2, "contact_atoms": 61, "contact_atoms_over_3.6_angstrom_from_the_semiconductors": 39, "structure_from_the_learned_potential": {"lattice_angstrom": [[8.311, 0.0, 0.0], [0.0, 8.311, 0.0], [-0.059, 2.039, 38.456]], "species": ["Pd", "Pd", "Pd", "Pd", "Sc", "Sc", "Pd", "Pd", "Pd", "Pd", "Pd", "Pd", "Sc", "Sc", "Pd", "Pd", "As", "As", "Pd", "As", "As", "In", "In", "In", "In", "As", "As", "As", "As", "Al", "Al", "Al", "Al", "As", "As", "As", "As", "In", "In", "In", "In", "As", "As", "As", "As", "Al", "Al", "Al", "Al", "As", "As", "As", "As", "In", "In", "In", "In", "As", "As", "As", "As", "Al", "Al", "Al", "Al", "As", "As", "As", "As", "In", "In", "In", "In", "As", "As", "As", "As", "Al", "Al", "Al", "Al", "As", "As", "As", "As", "Sc", "Pd", "Pd", "Sc", "Pd", "Pd", "Pd", "Pd", "Pd", "Pd", "Sc", "Sc", "Pd", "Pd", "Pd", "Pd", "Sc", "Sc", "Pd", "Pd", "Pd", "Pd", "Pd", "Pd", "Sc", "Sc", "Pd", "Pd", "Pd", "Pd", "Pd", "Pd", "Sc", "Sc", "Pd", "Pd", "Pd", "Pd", "Pd", "Pd", "Sc", "Sc", "Pd", "Pd"], "cartesian_positions_angstrom": [[4.207, 2.866, -15.816], [0.051, 2.861, -15.796], [6.292, 7.017, -15.753], [2.124, 7.017, -15.752], [0.052, 5.428, -14.897], [4.209, 5.433, -14.91], [2.13, 1.253, -14.871], [6.28, 1.252, -14.87], [2.124, 3.804, -14.132], [6.286, 3.802, -14.133], [0.05, 7.967, -13.894], [4.207, 7.923, -13.91], [4.205, 2.179, -13.142], [0.053, 2.284, -13.086], [2.092, 6.271, -12.997], [6.317, 6.271, -12.998], [6.292, 0.319, -12.394], [2.116, 0.317, -12.394], [4.211, 4.621, -12.201], [6.61, 4.051, -11.703], [1.822, 4.045, -11.698], [6.259, 6.445, -10.316], [2.057, 6.441, -10.312], [6.214, 1.919, -10.136], [2.09, 1.895, -10.124], [4.161, 6.289, -8.71], [8.314, 6.314, -8.664], [4.156, 2.033, -8.54], [8.306, 2.027, -8.555], [0.003, -0.023, -7.198], [0.004, 4.201, -7.308], [4.161, 8.263, -7.217], [4.16, 4.211, -7.298], [6.233, -0.009, -5.887], [6.239, 4.167, -5.945], [2.086, -0.008, -5.889], [2.08, 4.168, -5.945], [6.233, 6.233, -4.298], [6.233, 2.078, -4.298], [2.078, 6.233, -4.298], [2.078, 2.078, -4.298], [0.0, 6.233, -2.695], [0.0, 2.078, -2.695], [4.156, 6.233, -2.695], [4.156, 2.078, -2.695], [0.0, 0.0, -1.348], [0.0, 4.156, -1.348], [4.156, 8.311, -1.348], [4.156, 4.156, -1.348], [6.233, 0.0, 0.0], [6.233, 4.156, 0.0], [2.078, 0.0, 0.0], [2.078, 4.156, 0.0], [6.233, 6.233, 1.603], [6.233, 2.078, 1.603], [2.078, 6.233, 1.603], [2.078, 2.078, 1.603], [0.0, 6.233, 3.206], [0.0, 2.078, 3.206], [4.156, 6.233, 3.206], [4.156, 2.078, 3.206], [0.0, 0.0, 4.554], [0.0, 4.156, 4.554], [4.156, 8.311, 4.554], [4.156, 4.156, 4.554], [6.231, 0.018, 5.944], [6.233, 4.1, 5.872], [2.079, 0.018, 5.945], [2.078, 4.1, 5.873], [6.212, 6.17, 7.433], [2.096, 6.169, 7.433], [2.019, 2.104, 7.589], [6.283, 2.104, 7.589], [8.31, 6.182, 9.004], [4.155, 6.157, 9.049], [4.152, 2.266, 9.168], [8.307, 2.427, 9.245], [-0.0, 0.126, 9.893], [4.156, 0.015, 10.141], [4.153, 4.344, 10.722], [8.306, 5.634, 11.392], [6.294, 8.259, 11.439], [2.016, 8.261, 11.438], [2.048, 3.748, 12.046], [6.255, 3.746, 12.041], [8.311, 1.886, 12.353], [6.293, 6.14, 12.696], [2.002, 6.142, 12.696], [4.15, 1.791, 12.696], [4.148, 4.518, 13.5], [8.304, 4.431, 13.705], [6.24, 0.356, 13.822], [2.056, 0.355, 13.822], [6.185, 2.897, 14.5], [2.11, 2.896, 14.503], [8.304, 7.04, 14.562], [4.151, 7.043, 14.609], [6.205, 5.427, 15.443], [2.091, 5.427, 15.442], [8.304, 1.335, 15.428], [4.149, 1.278, 15.474], [8.305, 3.812, 16.429], [4.149, 3.819, 16.332], [2.06, 7.955, 16.403], [6.237, 7.955, 16.404], [2.08, 2.202, 17.236], [6.213, 2.203, 17.235], [8.304, 6.334, 17.247], [4.148, 6.338, 17.266], [8.305, 0.572, 18.133], [4.149, 0.566, 18.179], [2.069, 4.716, 18.166], [6.227, 4.716, 18.166], [2.062, 7.251, 19.061], [6.232, 7.251, 19.061], [8.304, 3.083, 19.076], [4.148, 3.097, 19.056], [8.304, 5.622, 19.946], [4.149, 5.62, 19.95], [2.072, 1.467, 19.965], [6.224, 1.467, 19.964], [2.065, 3.987, 20.874], [6.229, 3.987, 20.875], [8.305, 8.166, 20.866], [4.149, 8.162, 20.865], [8.305, 2.36, 21.774], [4.149, 2.362, 21.765], [2.069, 6.543, 21.723], [6.228, 6.542, 21.722]]}, "structure_relaxed_in_r2scan": {"lattice_angstrom": [[8.311, 0.0, 0.0], [0.0, 8.311, 0.0], [-0.056, 2.022, 38.427]], "species": ["Pd", "Pd", "Pd", "Pd", "Sc", "Sc", "Pd", "Pd", "Pd", "Pd", "Pd", "Pd", "Sc", "Sc", "Pd", "Pd", "As", "As", "Pd", "As", "As", "In", "In", "In", "In", "As", "As", "As", "As", "Al", "Al", "Al", "Al", "As", "As", "As", "As", "In", "In", "In", "In", "As", "As", "As", "As", "Al", "Al", "Al", "Al", "As", "As", "As", "As", "In", "In", "In", "In", "As", "As", "As", "As", "Al", "Al", "Al", "Al", "As", "As", "As", "As", "In", "In", "In", "In", "As", "As", "As", "As", "Al", "Al", "Al", "Al", "As", "As", "As", "As", "Sc", "Pd", "Pd", "Sc", "Pd", "Pd", "Pd", "Pd", "Pd", "Pd", "Sc", "Sc", "Pd", "Pd", "Pd", "Pd", "Sc", "Sc", "Pd", "Pd", "Pd", "Pd", "Pd", "Pd", "Sc", "Sc", "Pd", "Pd", "Pd", "Pd", "Pd", "Pd", "Sc", "Sc", "Pd", "Pd", "Pd", "Pd", "Pd", "Pd", "Sc", "Sc", "Pd", "Pd"], "cartesian_positions_angstrom": [[4.204, 2.855, -15.792], [0.05, 2.867, -15.75], [6.294, 7.032, -15.748], [2.119, 7.031, -15.746], [0.051, 5.445, -14.972], [4.206, 5.431, -14.974], [2.124, 1.254, -14.847], [6.285, 1.253, -14.847], [2.132, 3.837, -14.113], [6.278, 3.836, -14.116], [0.049, 7.955, -13.907], [4.203, 7.905, -13.943], [4.206, 2.175, -13.181], [0.048, 2.32, -13.091], [2.103, 6.307, -12.976], [6.302, 6.306, -12.982], [6.28, 0.346, -12.429], [2.125, 0.349, -12.429], [4.208, 4.618, -12.247], [6.601, 4.042, -11.668], [1.819, 4.044, -11.669], [6.267, 6.394, -10.314], [2.055, 6.396, -10.308], [6.203, 1.9, -10.165], [2.104, 1.886, -10.156], [4.162, 6.281, -8.695], [8.315, 6.31, -8.644], [4.156, 2.024, -8.542], [8.308, 2.017, -8.58], [0.004, -0.012, -7.201], [0.003, 4.179, -7.316], [4.161, 8.266, -7.219], [4.158, 4.194, -7.303], [6.233, -0.007, -5.877], [6.238, 4.163, -5.935], [2.086, -0.007, -5.878], [2.078, 4.163, -5.935], [6.233, 6.233, -4.298], [6.233, 2.078, -4.298], [2.078, 6.233, -4.298], [2.078, 2.078, -4.298], [0.0, 6.233, -2.695], [0.0, 2.078, -2.695], [4.156, 6.233, -2.695], [4.156, 2.078, -2.695], [0.0, 0.0, -1.348], [0.0, 4.156, -1.348], [4.156, 8.311, -1.348], [4.156, 4.156, -1.348], [6.233, 0.0, 0.0], [6.233, 4.156, 0.0], [2.078, 0.0, 0.0], [2.078, 4.156, 0.0], [6.233, 6.233, 1.603], [6.233, 2.078, 1.603], [2.078, 6.233, 1.603], [2.078, 2.078, 1.603], [0.0, 6.233, 3.206], [0.0, 2.078, 3.206], [4.156, 6.233, 3.206], [4.156, 2.078, 3.206], [0.0, 0.0, 4.554], [0.0, 4.156, 4.554], [4.156, 8.311, 4.554], [4.156, 4.156, 4.554], [6.227, 0.034, 5.938], [6.232, 4.111, 5.873], [2.083, 0.034, 5.939], [2.079, 4.111, 5.873], [6.21, 6.187, 7.444], [2.099, 6.186, 7.445], [2.027, 2.119, 7.601], [6.282, 2.119, 7.601], [8.31, 6.204, 8.998], [4.155, 6.162, 9.061], [4.154, 2.284, 9.174], [8.31, 2.45, 9.223], [0.0, 0.151, 9.897], [4.156, 0.026, 10.159], [4.153, 4.362, 10.774], [8.306, 5.659, 11.402], [6.301, 8.267, 11.431], [2.01, 8.268, 11.431], [2.046, 3.748, 12.076], [6.259, 3.745, 12.076], [8.31, 1.85, 12.499], [6.272, 6.135, 12.673], [2.028, 6.136, 12.673], [4.151, 1.791, 12.776], [4.15, 4.551, 13.556], [8.306, 4.467, 13.703], [6.235, 0.333, 13.817], [2.065, 0.332, 13.818], [6.19, 2.893, 14.48], [2.11, 2.893, 14.48], [8.306, 7.024, 14.634], [4.15, 7.027, 14.676], [6.214, 5.403, 15.436], [2.087, 5.403, 15.436], [8.306, 1.315, 15.404], [4.15, 1.271, 15.45], [8.306, 3.802, 16.433], [4.15, 3.812, 16.366], [2.063, 7.94, 16.39], [6.236, 7.939, 16.389], [2.079, 2.198, 17.196], [6.22, 2.197, 17.196], [8.305, 6.319, 17.248], [4.15, 6.324, 17.263], [8.306, 0.564, 18.15], [4.149, 0.561, 18.185], [2.069, 4.706, 18.168], [6.23, 4.706, 18.168], [2.068, 7.244, 19.049], [6.231, 7.245, 19.049], [8.305, 3.083, 19.064], [4.15, 3.093, 19.048], [8.306, 5.619, 19.945], [4.149, 5.617, 19.939], [2.077, 1.466, 19.937], [6.222, 1.466, 19.937], [2.065, 3.968, 20.896], [6.234, 3.968, 20.897], [8.305, 8.158, 20.837], [4.149, 8.152, 20.844], [8.306, 2.34, 21.727], [4.149, 2.334, 21.719], [2.068, 6.53, 21.712], [6.23, 6.529, 21.711]]}}], "notes_on_the_results": {"notes": ["in cells 2 and 4 the two interfaces together are rich in the semiconductor's anions, as the search could choose among a face's endings and add atoms; a real contact with fewer to draw on could have another barrier", "in 2 of its 4 cells the two crystals have mixed, so the interface isn't abrupt: the barrier there is that of the mixed layer found, and not of the contact's own crystal and face, and the interface energy includes the heat of that reaction, as far as this thin cell and short search let it go", "the search could add or remove atoms at the chemical potentials given, as if from a reservoir, and the interface energy includes what that gained; had the two crystals been their only source, with pure elements left over or the alloy's proportions shifted, the same cells would give 0.87 J/m², or less if those elements reacted in turn", "along (001) this ordered alloy is a stack of pure planes, and the search tried only three of each face's four endings, so which parent compound's layer meets the contact, and a surplus of up to a plane, may come from that limit or from only a slight preference"]}, "run_times": ["structure search with the learned potential PET-MAD, 8 runs (114 to 156 atoms): 528 to 998 s each on 16 vCPUs (AMD EPYC, Intel Xeon).", "r²SCAN relaxation in our DFT code, 4 runs (116 to 156 atoms): 99 to 470 s each on 16 vCPUs (AMD EPYC).", "r²SCAN single point in our DFT code (116 atoms): 502 s on 16 vCPUs (Intel Xeon).", "r²SCAN single point in our DFT code, 2 runs (146 to 156 atoms): 161 to 181 s each on 60 vCPUs (AMD EPYC, Intel Xeon).", "r²SCAN single point in our DFT code (129 atoms): 257 s on 16 vCPUs (AMD EPYC)."]}